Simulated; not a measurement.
{"formula": "La2YNi", "space_group": "Pnma", "property": "magnetic ground state among collinear orders", "method": {"name": "r²SCAN", "program": "dft", "known_error": "On metals with no moment on V to Ni or in an f shell in our tests, it told rightly whether a magnet has a net moment or is an antiferromagnet in 4 of 7, gave moments to 7 of 18 that have no magnetic order, and made weak magnets' moments several times too large. Its competing phases and elements may have used any of our builds. Put on one zero, their energies agreed within 0.13 meV per atom in nine of ten, but about one magnetic run in fifty ended in another state."}, "notes": ["The moments are spins alone, and a site's is that within a sphere whose radius is about 0.4 of its atom's shortest bond.", "The polarisation is averaged over about 0.1 eV."], "caution": "Some of these results are doubtful; see the notes after them.", "structure": {"cell": {"a": 7.059, "b": 10.334, "c": 6.456}, "sites": [["La", "8d", 0.1734, 0.0723, 0.1786], ["Y", "4c", 0.0412, 0.25, 0.6627], ["Ni", "4c", 0.3829, 0.25, 0.4377]], "relaxed_in": "r²SCAN", "starting_structure": "a calculated one from the Alexandria database"}, "values": {"magnetic_order": "ferromagnetic", "kind_of_order_is_decided_in_this_method": false, "net_moment_μB_per_formula_unit": 0.32, "magnetisation_T": 0.032, "site_moments_μB": {"Y": 0.03}, "spin_polarisation_at_fermi_level_percent": 4}, "ground_state": {"method": "r²SCAN", "program": "dft", "energy_above_hull_meV_per_atom": 26}, "notes_on_the_results": {"notes": ["The magnetic order is undecided, since a rougher run with opposed spins, which are slight within the atomic spheres, ended near or below parallel spins and wasn't followed up. The values are for the lowest of the other states. DFT often gives a metal weak moments that the real one lacks, so this one's may not be real.", "No state is clearly lower than this one, of those found from ten collinear starts. One rougher run, whose opposed spins are slight within the atomic spheres, ended 1.1 meV per La or Y or Ni atom below parallel spins, and isn't counted among the other states."]}}